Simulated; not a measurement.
{"formula": "Zr2TlC", "space_group": "P6_3/mmc", "property": "surface energy and work function", "of": {"face": "(1 0 -1 1)", "terminations": ["Zr, with C at 1.19 Å beneath it as cut", "Tl, with Zr at 0.47 Å and C at 1.20 Å beneath it as cut"]}, "method": {"name": "r²SCAN on a slab", "program": "dft", "known_error": "In our r²SCAN tests, work functions were 0.2 eV too low on average and up to 0.7 (37 faces of 16 crystals), and five elements' mean surface energies within 21% of measurement; compounds' are untested."}, "notes": ["The surface stress is rough: in our test on one face of a metal, it went from 0.8 to 1.9 N/m with the mesh and the thickness.", "The cut isn't flat, but goes round some atoms.", "The cut breaks 23.2 Zr–Zr (3.14 to 3.38 Å), 9.7 Zr–Tl (3.19 Å), 7.7 Tl–Tl (3.38 Å) and 7.7 Zr–C (2.31 Å) bonds per nm², for the two new faces together.", "The slab's two sides differ, so its energy and stress are their means, and any pair of numbers is in the order of the terminations.", "The slab is bare and stoichiometric. A learned potential (PET-OMat) chose its cut and starting positions, from which r²SCAN relaxed it, with its middle held. A reconstruction may have been missed, and no other thickness was tried.", "The values leave out spin–orbit coupling."], "structure": {"cell": {"a": 3.38, "c": 14.995}, "sites": [["Zr", "4f", "1/3", "2/3", 0.5819], ["Tl", "2c", "1/3", "2/3", 0.25], ["C", "2a", 0, 0, 0]], "relaxed_in": "r²SCAN", "starting_structure": "a calculated one from the Materials Project", "slab": {"atoms": 32, "thickness_A": 11.5, "surface_cell": {"a": 3.38, "b": 15.37, "gamma": 83.7}}}, "values": {"mean_surface_energy_J_per_m2": 1.83, "work_function_eV": [3.17, 3.72], "mean_tensile_surface_stress_averaged_over_directions_N_per_m": 1.9, "outer_atoms_move_out_from_slab_middle_A": [{"Zr": -0.27}, {"Tl": -0.04}]}, "ground_state": {"method": "r²SCAN", "program": "dft", "energy_above_hull_meV_per_atom": 0, "magnetic_order": "none"}, "run_times": {"this_property": ["The learned potential PET-OMat, first guess at the structure, which DFT may not use (8 atoms): 9 s on 4 vCPUs (Intel Xeon).", "The learned potential PET-OMat, screening and relaxations of candidate slabs, 3 runs (at most 112 atoms): from 47 s (1 face) to 2.6 min (14 faces) on 16 vCPUs (Intel Xeon), summing to 4.5 min.", "r²SCAN relaxation in a fixed cell, 2 runs (cell with vacuum, 4 steps): 27 s (8 atoms, 121 k-points) and 4.6 min (32 atoms, 33 k-points) on 4 vCPUs.", "r²SCAN relaxation in a fixed cell (32 atoms, 33 k-points, cell with vacuum, 6 steps): 6 s on one H100 GPU.", "r²SCAN single point, 6 runs: from 11 s (8 atoms, 1,280 k-points) to 5.5 min (32 atoms, 64 k-points, cell with vacuum) on 4 vCPUs, summing to 12 min.", "Together these used 2.3 vCPU-hours and 6 s of an H100.", "These runs were for 3 cuts of its faces together."]}}